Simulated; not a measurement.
{"formula": "RbCoMnCl6", "space_group": "P1", "property": "relaxed structure and formation energy", "method": {"name": "r²SCAN+U+rVV10 (U = 2.3 eV on Co and 1.7 eV on Mn)", "program": "dft", "known_error": "On oxides and halides with a U in our tests, it missed measured formation enthalpies by 0.03 eV per atom and volumes by 2% on average. Its competing phases and elements may have used any of our builds. Put on one zero, their energies agreed within 0.13 meV per atom in nine of ten, but about one magnetic run in fifty ended in another state."}, "notes": ["DFT took every step of the relaxation. No distortion of lower symmetry was looked for, except any that an order of spins or orbitals brings, so the crystal may be unstable against one.", "The hull is built from a list of measured and predicted phases of these elements, in the same method. Most of those were relaxed by a learned potential and then loosely by DFT, which in a few left the potential's cell as it was.", "The energies of the metals with a U, and of O₂, F₂ and Cl₂, each have a shift that is fitted to measured formation enthalpies.", "A label such as Cl1 counts that element's sites, in the structure's order.", "The formation energy is relative to bcc Rb, Co's fitted energy, Mn's fitted energy and Cl₂'s fitted energy.", "Our list of phases has no other structure of this formula, so none was compared.", "Its gap is called direct or indirect in the zone of the magnetic cell, which is twice as large as the crystal's primitive cell and folds its bands.", "In our tests on five chlorides and bromides, the gap in r²SCAN with a U was up to 1.5 eV too narrow.", "r²SCAN+U+rVV10 can choose the wrong magnetic order, or give one to a crystal that really has none."], "caution": "Some of these results are doubtful; see the notes after them.", "values": {"formation_energy_eV_per_atom": -1.406, "energy_above_hull_meV_per_atom": 55, "band_gap_eV": 0.76, "gap_is_direct": true, "least_direct_gap_eV": 0.76, "density_g_per_cm3": 2.76, "volume_Å3_per_atom": 27.52, "magnetic_order": "antiferromagnetic", "kind_of_order_is_decided_in_this_method": true, "net_moment_μB_per_formula_unit": 0.0, "dimensions_of_bonding": 3, "is_polar": true, "nearest_neighbours_Å": {"Mn–Cl": 2.31, "Co–Cl": 2.36, "Rb–Cl": 3.22}, "neighbours": {"Rb": "6 Cl (2 at 3.22, 2 at 3.23 and 2 at 3.24 Å) [RbCl₆ octahedron, angles 74 to 110°]", "Co": "6 Cl at 2.36 to 2.52 Å [CoCl₆ octahedron, angles 78 to 105°]", "Mn": "6 Cl at 2.31 to 2.60 Å [MnCl₆ octahedron, uneven bonds, angles 83 to 98°]", "Cl1, Cl2 and Cl5": "1 Co at 2.36 to 2.46 Å, 1 Mn at 2.33 to 2.60 Å (Co–Cl–Mn 93 to 97°) and 1 Rb at 3.22 to 3.24 Å", "Cl3, Cl4 and Cl6": "1 Mn at 2.31 to 2.32 Å, 1 Co at 2.49 to 2.52 Å (Mn–Cl–Co 98 to 99°) and 1 Rb at 3.22 to 3.24 Å"}, "shortest_distances_of_other_pairs_Å": {"Co–Mn": 3.59}, "lowest_mixture_of_other_formulas": [{"formula": "Rb2MnCl6", "space_group": "Fm-3m", "share_of_atoms": 0.5, "formation_energy_eV_per_atom": -1.671, "structure_is_from": "the Materials Project"}, {"formula": "CoCl2", "space_group": "R-3m", "share_of_atoms": 0.333, "formation_energy_eV_per_atom": -1.06, "structure_is_from": "the Materials Project"}, {"formula": "MnCl2", "space_group": "R-3m", "share_of_atoms": 0.167, "formation_energy_eV_per_atom": -1.635, "structure_is_from": "the Materials Project"}], "energy_above_that_mixture_meV_per_atom": 55}, "structure": {"cell": {"a": 6.189, "b": 6.175, "c": 7.291, "alpha": 91.13, "beta": 88.47, "gamma": 62.84}, "sites": [["Rb", "1a", 0, 0, 0], ["Co", "1a", 0.3338, 0.3255, 0.5023], ["Mn", "1a", 0.676, 0.6736, 0.4989], ["Cl", "1a", 0.0089, 0.3805, 0.7062], ["Cl", "1a", 0.3745, 1.0098, 0.2948], ["Cl", "1a", 0.3819, 0.6457, 0.6855], ["Cl", "1a", 0.6443, 0.3811, 0.3135], ["Cl", "1a", 0.6467, 1.0044, 0.6777], ["Cl", "1a", 1.0043, 0.6396, 0.3192]], "relaxed_in": "r²SCAN+U+rVV10 (U = 2.3 eV on Co and 1.7 eV on Mn)", "before_relaxation": {"source": "a calculated one from the Alexandria database", "space_group": "P1", "cell": {"a": 6.348, "b": 6.626, "c": 7.121, "alpha": 89.37, "beta": 84.54, "gamma": 63.88}, "sites": [["Rb", "1a", 0, 0, 0], ["Co", "1a", 0.39, 0.2118, 0.5047], ["Mn", "1a", 0.6926, 0.6146, 0.5047], ["Cl", "1a", 0.0451, 0.3661, 0.6899], ["Cl", "1a", 0.3656, 0.9495, 0.3217], ["Cl", "1a", 0.456, 0.5817, 0.7458], ["Cl", "1a", 0.5934, 0.3682, 0.3248], ["Cl", "1a", 0.6814, 0.9436, 0.6641], ["Cl", "1a", 0.9604, 0.5895, 0.266]]}}, "notes_on_the_results": {"notes": ["The crystal's relaxation moved far from the starting structure.", "The crystal's structure is within 0.1 Å of space group C2.", "Through its 6 Cl, Co shares edges with 3 Mn. Through its 6 Cl, Mn shares edges with 3 Co. That count leaves out Rb.", "Occupations of the d shells' natural orbitals, out of 1 for each spin, with U = 2.3 eV on Co and 1.7 eV on Mn: Co, majority 1.00 × 4, 0.99 and minority 0.99 × 2, 0.14, 0.12, 0.04; Mn, majority 1.00 × 3, 0.99, 0.61 and minority 0.24, 0.15, 0.06, 0.05 × 2.", "The electrons with a U may settle in several states, and this is the lowest that a search found in this cell."]}, "run_times": {"relaxation_and_ground_state": ["The learned potential PET-OMat, first guess at the structure, which DFT may not use (9 atoms): 12 s on 4 vCPUs (AMD EPYC).", "r²SCAN+U+rVV10 single point, 61 runs (spin-polarised): from 10 s (18 atoms, 12 k-points, light settings) to 4.3 min (36 atoms, 25 k-points, light settings) on 16 vCPUs, summing to 61 min.", "r²SCAN+U+rVV10 search for the lowest filling of the orbitals, 4 runs (spin-polarised, light settings): from 57 s (9 atoms, 12 k-points) to 7.5 min (18 atoms, 6 k-points) on 4 vCPUs (Intel Xeon), summing to 16 min.", "r²SCAN+U+rVV10 relaxation, 21 runs (spin-polarised): from 22 s (9 atoms, 3×3×3 k-mesh, 8 steps) to 3.8 min (18 atoms, 84 k-points, 2 steps) on 16 vCPUs, summing to 34 min.", "r²SCAN+U+rVV10 single point with band energies, 2 runs (18 atoms, 84 k-points, spin-polarised): 2.6 min (bands at 52 k-points) and 3.8 min (bands at 156 k-points) on 16 vCPUs (Intel Xeon).", "Together these used 28 vCPU-hours."]}}